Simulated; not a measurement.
{"property": "formation energy and charge levels of a defect in a 2D semiconductor or insulator", "host": "monolayer InSe (GaSe type)", "formula": "InSe", "defect": "F on a site of Se", "symbol": "F_Se", "series": ["Atoms on a site of Se, in monolayer InSe, with what is put in changing", "Monolayers with F on the site of an anion, with the host changing"], "method": "Plane-wave PAW DFT in our DFT code, on a free-standing monolayer that repeats only in its plane, with no symmetry and no vibrations. r²SCAN+rVV10 made 62 rough relaxations in a cell of 36 sites at one k-point, from different sites, remade bonds, random moves and net spins, and from the lowest neutral shapes among 120 relaxations in the learned potential PET-MAD and in another. r²SCAN+rVV10 relaxed the lowest few at each charge in the main cell of 144 sites at Γ, and HSE06, which has no dispersion here, relaxed the lowest few of those, and each charge's shape at the next. r²SCAN+rVV10 also tried HSE06's lowest. rev-vdW-DF2 relaxed only r²SCAN+rVV10's lowest, or failing that HSE06's. Each of these three functionals has its own lattice, which is held. Forces were brought under 0.025 eV/Å. The charges from −2 to +2 were tried. The screened hybrid is a single point on HSE06's structure. It is r²SCAN with a share of exact exchange that follows the sheet's calculated screening, from 14% at short range to 100% at long range. Spin–orbit coupling is only in the values that name it, which are single points with any moment along the normal. Each listed charge's lowest state in the main cell was tested by our DFT code's search for lower electronic states. A charged cell is corrected to a lone defect by our own form of the dielectric-slab correction (after Komsa and others, Phys. Rev. X 4, 031044), with r²SCAN+rVV10's static polarisabilities and the far atoms' potentials.", "lab_check_and_known_error": "This kind missed its lab check for levels, sites and ionisation energies, and passed it for the type of doping. The levels were measured by tunnelling in Mo and W dichalcogenides on substrates, while these sheets are free, and are themselves uncertain by 0.1 to 0.35 eV. With spin–orbit shifts added, HSE06's one-electron levels missed 21 measured depths by 0.30 eV on average (14% of the gap, against a mark of 10%), mostly by being shallower, and ordered 87% of clearly different pairs rightly. Its charge transition levels missed 12 by 0.29 eV (15%), the screened hybrid's by 0.27 (14%), and both ordered only 55% rightly. HSE06 had the measured type of doping in 24 of 26 cases, and the site, shape or spin in 10 of 14, some of them measured on thicker crystals, and two hosts' ionisation energies missed by 3% on average. Before doubtful measurements were set aside those were 25 of 29, 10 of 15 and, for three hosts, 6%. No formation energy was checked against a measurement. In r²SCAN+rVV10, and mostly in Mo and W dichalcogenides, a cell about twice as large moved formation energies and levels by 0.02 eV on average (under 1% of the mean energy or gap), though a shallow carrier's can move by 0.2. In that functional VASP repeated 49 formation energies to 0.02 eV on average (0.7% of their mean size), and 99 levels to under 0.01 eV (0.3% of the gap). In 59 cases from across this kind, a search with three times the starts found an HSE06 state that was over 0.1 eV lower (4% of a typical gap) at 10 of 195 charges, by up to 0.85 eV, though at none in a Mo or W dichalcogenide.", "definitions": "A defect counts as named while its guests stay near their sites and no other atom leaves its own by most of a bond. Other defects of the same atoms, such as swaps, weren't searched in full. Charge transition levels are thermodynamic, between the lowest shapes and spins found at each charge, and include the weakly screened energy of charging a sheet in vacuum. Of the band gaps, only the screened hybrid's and G₀W₀'s have that energy too, so a level just beyond another method's edge (a negative depth) can be inside a free sheet's gap. The screened hybrid's depths can be a few tenths of an eV too large, as its gap is mostly wider than G₀W₀'s and lacks spin–orbit coupling. A substrate or a dielectric would narrow the gap, and make donors and acceptors shallower. A carrier spreads over the cell if its mean weight on the outer half of the atoms is over 60% of that on all. A charge that is only such a carrier isn't counted, and a method that doesn't hold a charge has no value for its levels. A defect that is positive at mid-gap acts as a donor, and one that is negative as an acceptor, while a neutral one may still be a deep trap. There two charges are given where a level lies within 0.1 eV, and a neutral defect's spread carrier counts as given up. The screening length is 2π times the in-plane polarisability. One-electron levels are Kohn–Sham eigenvalues above that method's valence band, aligned by the far atoms with no charge correction. They're among the ten bands on either side of the last filled one, less those that spread over the cell. Without spin or spin–orbit coupling each holds two electrons. HSE06's solid reservoirs have r²SCAN+rVV10's cells, which are scaled to its own minimum unless they hold layers, chains or molecules. In a limit that is rich in one of the host's elements, the monolayer sets the other's, and no further compound is considered. A method in which the monolayer is unstable against its elements has no such limits. Heights count from the bent sheet, and nearest atoms are in Å from the defect's middle, with z along the normal. Moments are Hirshfeld's. A small v is a vacancy.", "notes": ["F_Se(0) ended with another shape in rev-vdW-DF2 than it started with.", "At the charge +2, r²SCAN+rVV10 didn't hold a further hole at the defect.", "In r²SCAN+rVV10 the level to the charge -2 lies well inside the conduction band, and isn't listed."], "host_values": {"lattice_constants_Å": {"HSE06": [4.039], "r²SCAN+rVV10": [4.007], "rev-vdW-DF2": [4.049]}, "bonds_in_HSE06_Å": {"In–Se": [2.65], "In–In": [2.8]}, "band_gap_eV": {"HSE06": 2.27, "screened hybrid": 3.18, "r²SCAN+rVV10": 2.07, "rev-vdW-DF2": 1.46, "r²SCAN+rVV10 with spin–orbit coupling": 2.05, "G₀W₀ from r²SCAN, on HSE06's structure": 3.02}, "valence_band_from_the_vacuum_eV": {"HSE06": -6.43, "screened hybrid": -6.95, "r²SCAN+rVV10": -6.27, "rev-vdW-DF2": -6.16, "r²SCAN+rVV10 with spin–orbit coupling": -6.24}, "static_screening_length_in_r²SCAN+rVV10_Å": 40.1, "carriers_trapped_by_the_perfect_sheet": {"about": "In the same cells and methods, the sheet with no defect was searched for a pair of holes or of electrons that traps itself, from joined atoms and broken bonds, and in HSE06 for a single carrier, from a few distortions. A positive depth means that they are lower trapped than in the band, and a negative one that the state is metastable. No barrier to trapping was calculated, and none of this was checked against a measurement.", "states": [{"carriers": "a hole", "structure_in_HSE06": "No bond is made or broken. The largest moment is 0.09 μB, on Se.", "transition": "(+1/0)", "above_the_valence_band_eV": {"HSE06": -0.24, "screened hybrid": 0.2}}, {"carriers": "two holes", "structure_in_HSE06": "One In lies 1.09 Å outwards from a site of In, with 3 Se at 2.52 Å. One In lies 1.09 Å outwards from a site of In, with 3 Se at 2.52 Å. Those two sites are 2.80 Å apart, one above the other.", "transition": "(+2/0)", "above_the_valence_band_eV": {"HSE06": -0.41, "screened hybrid": -0.05, "r²SCAN+rVV10": -0.74}}]}, "formation_energy_eV_per_formula_unit": {"HSE06": -1.29, "r²SCAN+rVV10": -1.2, "rev-vdW-DF2": -0.89}}, "formation_energy_when_neutral_eV": {"from F₂ gas and solid Se (P3_121)": {"HSE06": -0.91, "r²SCAN+rVV10": -1.18, "rev-vdW-DF2": -1.45}, "on the two limits": "They are lower bounds, since a guest's own compounds with the host's elements may form first, which can raise them by several eV.", "In-rich, with F from F₂ gas": {"HSE06": -2.2, "r²SCAN+rVV10": -2.38, "rev-vdW-DF2": -2.34}, "Se-rich, with F from F₂ gas": {"HSE06": -0.91, "r²SCAN+rVV10": -1.18, "rev-vdW-DF2": -1.45}}, "charge_with_the_Fermi_level_at_mid_gap": {"HSE06": "+1", "screened hybrid": "+1", "r²SCAN+rVV10": "+1", "rev-vdW-DF2": "+1"}, "charges_stable_within_the_gap": {"HSE06": [1, 0, -1], "screened hybrid": [1, 0, -1]}, "charge_transition_levels": [{"transition": "(+1/0)", "from_the_vacuum_eV": {"HSE06": -4.93, "screened hybrid": -5.04, "r²SCAN+rVV10": -4.96, "rev-vdW-DF2": -5.18, "r²SCAN+rVV10 with spin–orbit coupling": -4.96}, "above_the_valence_band_eV": {"HSE06": 1.5, "screened hybrid": 1.9, "r²SCAN+rVV10": 1.31, "rev-vdW-DF2": 0.98, "r²SCAN+rVV10 with spin–orbit coupling": 1.28}, "below_the_conduction_band_eV": {"HSE06": 0.76, "screened hybrid": 1.28, "r²SCAN+rVV10": 0.76, "rev-vdW-DF2": 0.49, "r²SCAN+rVV10 with spin–orbit coupling": 0.76}}, {"transition": "(0/-1)", "from_the_vacuum_eV": {"HSE06": -4.6, "screened hybrid": -4.65, "r²SCAN+rVV10": -4.66, "rev-vdW-DF2": -4.68, "r²SCAN+rVV10 with spin–orbit coupling": -4.65}, "above_the_valence_band_eV": {"HSE06": 1.84, "screened hybrid": 2.29, "r²SCAN+rVV10": 1.61, "rev-vdW-DF2": 1.48, "r²SCAN+rVV10 with spin–orbit coupling": 1.59}, "below_the_conduction_band_eV": {"HSE06": 0.43, "screened hybrid": 0.89, "r²SCAN+rVV10": 0.46, "rev-vdW-DF2": -0.02, "r²SCAN+rVV10 with spin–orbit coupling": 0.46}}], "agreement_of_the_methods": "HSE06, r²SCAN+rVV10 and rev-vdW-DF2 agree on the sign of the formation energy from the elements, and span 0.54 eV, or 37% of the largest. HSE06, screened hybrid, r²SCAN+rVV10 and rev-vdW-DF2 agree on its charge at mid-gap. From the vacuum, the 4 functionals' (+1/0) levels span 0.25 eV, or 11% of HSE06's gap. From the vacuum, the 4 functionals' (0/-1) levels span 0.08 eV, or 4% of HSE06's gap.", "states": [{"charge": 1, "method": "HSE06", "net_spin_μB": 0, "structure": "One F lies 0.87 Å inwards from a site of Se, with 3 In at 2.37 and 2.39 (×2) Å. The sheet bends by 0.1 Å across the cell.", "Bader_charges_e": ["F -0.83"], "one_electron_levels_in_the_gap_eV": {"HSE06": ["2.04: empty, 48% on In, 45% on Se, 7% on F"], "r²SCAN+rVV10 with spin–orbit coupling": ["1.73 (×2): empty"]}, "charge_correction_eV": 0.68, "nearest_atoms": ["F 0.00 0.00 1.64", "In -2.01 1.16 1.16", "In 0.01 -2.34 1.16", "In 2.03 1.17 1.16", "Se -1.95 3.38 2.56", "Se 1.96 -3.39 2.56", "Se -3.90 0.00 2.56", "Se 3.92 0.00 2.56", "Se 1.97 3.38 2.56", "Se -1.95 -3.39 2.56", "In -1.99 1.15 -1.65", "In 0.01 -2.31 -1.65", "In 2.01 1.15 -1.65"]}, {"charge": 0, "method": "HSE06", "net_spin_μB": 1, "structure": "One F lies 0.55 Å inwards and 0.77 Å sideways from a site of Se, with 2 In at 2.17 Å. From it, that site's other neighbours are 1 In at 3.07 Å.", "largest_moments_μB": ["In 0.36", "In 0.13", "Se 0.06", "Se 0.06"], "Bader_charges_e": ["F -0.83"], "one_electron_levels_in_the_gap_eV": {"HSE06": ["1.30: up, filled, 60% on In, 33% on Se, 8% on F", "2.07: down, empty, 52% on In, 43% on Se, 5% on F"], "r²SCAN+rVV10 with spin–orbit coupling": ["1.15: filled", "1.74: empty"]}, "nearest_atoms": ["F 0.00 0.00 2.04", "In -0.58 -1.95 1.30", "In 1.40 1.48 1.30", "In -2.59 1.50 1.35", "Se 1.37 -3.11 2.63", "Se 3.38 0.37 2.63", "Se 1.28 3.77 2.62", "Se -2.62 -3.00 2.62", "In 3.40 -1.96 1.38", "Se -4.69 0.42 2.62", "Se -2.71 3.86 2.62", "In -0.67 -1.90 -1.50", "In 1.31 1.53 -1.50"], "next_states_found": [{"higher_by_eV": {"HSE06": 0.13}, "net_spin_μB": 1, "structure": "One F lies 0.67 Å inwards from a site of Se, with 3 In at 2.32 and 2.34 (×2) Å."}]}, {"charge": -1, "method": "HSE06", "net_spin_μB": 0, "structure": "One F lies 0.27 Å inwards and 1.06 Å sideways from a site of Se, with 2 In at 2.08 and 2.28 Å. From it, that site's other neighbours are 1 In at 3.19 Å. Of the host's atoms, these have drawn together: In–In from 4.04 to 2.97 Å.", "Bader_charges_e": ["F -0.82"], "one_electron_levels_in_the_gap_eV": {"HSE06": ["0.05: filled, 66% on Se, 34% on In", "0.16: filled, 65% on Se, 35% on In", "1.03: filled, 59% on In, 36% on Se, 5% on F"], "r²SCAN+rVV10 with spin–orbit coupling": ["0.05 (×2): filled", "0.16 (×2): filled", "0.98 (×2): filled"]}, "charge_correction_eV": 0.67, "nearest_atoms": ["F 0.00 0.00 2.38", "In 1.24 1.31 1.35", "In -1.30 -1.65 1.49", "In -2.93 0.83 1.45", "Se 3.18 0.16 2.67", "Se 0.81 -3.17 2.61", "Se 1.01 3.59 2.65", "In 2.93 -2.17 1.44", "Se -3.00 3.36 2.58", "Se -3.12 -3.31 2.69"]}], "run_times": ["r²SCAN+rVV10 single point in our DFT code (36 atoms): 12 s on 4 vCPUs (AMD EPYC).", "r²SCAN+rVV10 rough relaxations of the search, up to eight in turn, in our DFT code, 15 runs (36 atoms): 103 to 1,474 s each on 4 vCPUs (AMD EPYC, Intel Xeon).", "relaxations with a learned potential, and not DFT (36 atoms): 8 s on one shared H100.", "relaxations with the learned potential PET-MAD, and not DFT (36 atoms): 72 s on 16 vCPUs (Intel Xeon).", "r²SCAN+rVV10 single point in our DFT code, 5 runs (144 atoms): 93 to 217 s each on 16 vCPUs (AMD EPYC).", "r²SCAN+rVV10 relaxation in our DFT code, in which at least one calculation stopped for want of memory, 6 runs (144 atoms): 137 to 547 s each on 16 vCPUs (AMD EPYC, Intel Xeon).", "r²SCAN+rVV10 relaxation in our DFT code, 3 runs (144 atoms): 284 to 490 s each on 60 vCPUs (AMD EPYC, Intel Xeon).", "r²SCAN+rVV10 relaxation in our DFT code, 2 runs (144 atoms): 193 to 238 s each on 16 vCPUs (AMD EPYC).", "r²SCAN+rVV10 relaxation in our DFT code, 3 runs (144 atoms): 16 to 28 s each on one H200.", "HSE06 single point in our DFT code (144 atoms): 19 s on one H100.", "HSE06 relaxation in our DFT code (144 atoms): 21 s on one H100.", "HSE06 relaxation in our DFT code, 8 runs (144 atoms): 21 to 51 s each on one H200.", "HSE06 search for a lower electronic state in our DFT code, 3 runs (144 atoms): 65 to 78 s each on one H200.", "r²SCAN+rVV10 search for a lower electronic state in our DFT code, in which at least one calculation stopped for want of memory, 2 runs (144 atoms): 229 to 326 s each on 16 vCPUs (AMD EPYC, Intel Xeon).", "r²SCAN+rVV10 search for a lower electronic state in our DFT code, 2 runs (144 atoms): 17 to 20 s each on one H200.", "screened hybrid single point in our DFT code (144 atoms): 60 s on one H200.", "screened hybrid single point with a search for a lower electronic state in our DFT code, 3 runs (144 atoms): 91 to 188 s each on one H200.", "rev-vdW-DF2 single point in our DFT code (144 atoms): 96 s on 16 vCPUs (AMD EPYC).", "rev-vdW-DF2 relaxation with a search for a lower electronic state in our DFT code, 3 runs (144 atoms): 180 to 971 s each on 16 vCPUs (AMD EPYC).", "r²SCAN+rVV10 spin–orbit single point in our DFT code (144 atoms): 19 s on one H200.", "r²SCAN+rVV10 spin–orbit single point with a search for a lower electronic state in our DFT code, 3 runs (144 atoms): 18 to 59 s each on one H200.", "r²SCAN+rVV10 search for a lower electronic state in our DFT code, 2 runs (144 atoms): 493 to 838 s each on 16 vCPUs (AMD EPYC)."]}